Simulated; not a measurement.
{"formula": "Pd16S7", "space_group": "I-43m", "property": "vacancy", "of": {"defect": "Pd vacancy", "site": ["Pd", "8c", 0.1159, 0.1159, 0.1159], "charge": 0}, "method": {"name": "r²SCAN supercell, relaxed in a fixed cell", "program": "dft", "known_error": "In 25 pure metals the vacancy's energy was 0.3 eV from the measured one on average and up to 1.1 eV off; no alloy or metallic compound was checked, and of magnetic compounds only two oxides, whose O vacancies were 0.3 and 0.9 eV too high."}, "notes": ["It is in a supercell of 92 atoms that repeats every 12.7 Å.", "In the compound the chemical potential of Pd is at most its element's, and wherever it is lower, the vacancy costs less by as much.", "An element's sites are numbered in the order in which the structure lists them."], "values": {"formation_energy_with_its_atom_put_in_its_element_eV": 0.5, "the_same_with_no_atom_moved_eV": 0.54, "element_as": "fcc Pd (space group Fm-3m, ferromagnetic in r²SCAN, unlike the real metal; the moments lower it by about 10 meV per atom)", "change_of_net_moment_muB": 0.0}, "structure": {"cell": {"a": 8.986}, "sites": [["Pd", "8c", 0.1159, 0.1159, 0.1159], ["Pd", "24g", 0.1692, 0.1692, 0.4175], ["S", "6b", 0, 0.5, 0.5], ["S", "8c", 0.3438, 0.3438, 0.3438]], "relaxed_in": "r²SCAN", "starting_structure": "a measured one from the Crystallography Open Database"}, "ground_state": {"method": "r²SCAN", "program": "dft", "energy_above_hull_meV_per_atom": 0, "magnetic_order": "none"}, "notes_on_the_results": {"notes": ["Of the sites that DFT relaxed, the cheapest is Pd1.", "Relaxing moves the nearest atoms: 3 S by 0.01 Å inwards on average; 6 Pd by 0.02 Å inwards on average.", "A learned potential (PET-OMat) gave DFT its first guesses, and found no other low minimum by pushing the atoms around this vacancy. Also relaxed: Pd2, 0.88 eV higher (its largest move is S's 0.26 Å). That comparison is only on the relaxation's coarser k-points."]}, "run_times": {"this_property": ["The learned potential PET-OMat, relaxations of a supercell with a vacancy (91 atoms, 2 defect positions): 48 s on 16 vCPUs (Intel Xeon).", "r²SCAN relaxation in a fixed cell, 4 runs (16 k-points): from 66 s (92 atoms, 4 steps) to 5.3 min (91 atoms, 11 steps) on 16 vCPUs (AMD EPYC), summing to 9.7 min.", "r²SCAN single point, 7 runs (91 atoms): from 1.9 min (16 k-points, spin-polarised) to 4.7 min (5×5×5 k-mesh) on 16 vCPUs (AMD EPYC), summing to 22 min.", "r²SCAN single point, 2 runs (23 atoms): 21 s (4×4×4 k-mesh) and 47 s (500 k-points) on 4 vCPUs.", "r²SCAN single point, 2 runs (91 atoms, 16 k-points): 4 s each on one H100 GPU.", "Together these used 8.7 vCPU-hours and 8 s of an H100.", "Its runs, timed or not, include those on the perfect crystal, but not any shared ones behind its element's energy."]}}